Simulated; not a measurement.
{"formula": "SrPt", "space_group": "P6_3/mmc", "property": "plasma frequency and Fermi velocity", "method": {"name": "r²SCAN", "program": "Our DFT code and BoltzTraP2 26.3.1", "known_error": "In our tests on 28 metals, its plasma frequencies missed the measured ones by 13% in the median and were mostly too high, most of all in the magnets Fe and FeSn, at 1.7 and 2.6 times the measured."}, "notes": ["BoltzTraP2 interpolated the bands from 2520 irreducible k-points. The sums over the Fermi surface are at 300 K, without spin–orbit coupling. The plasma frequency is Drude's, unscreened. All electrons are taken to have one mean free path λ, which isn't calculated. Correlations that make electrons heavier are left out."], "caution": "The crystal's structure or ground state is in some doubt; see the notes after the results.", "structure": {"cell": {"a": 4.847, "c": 5.414}, "sites": [["Sr", "2c", "1/3", "2/3", 0.25], ["Pt", "2a", 0, 0, 0]], "relaxed_in": "r²SCAN", "starting_structure": "a calculated one from the Open Quantum Materials Database"}, "values": {"plasma_frequency_eV": 3.3, "rms_fermi_velocity_1e5_m_per_s": 5.65, "resistivity_times_mean_free_path_1e-16_ohm_m2": 27.7, "lowest_plasma_frequency_eV": 2.36, "highest_plasma_frequency_eV": 4.63, "resistivity_times_mean_free_path_along_best_axis_1e-16_ohm_m2": 14.7, "resistivity_times_mean_free_path_along_worst_axis_1e-16_ohm_m2": 49.6}, "ground_state": {"method": "r²SCAN", "program": "our DFT code", "energy_above_hull_meV_per_atom": 0, "magnetic_order": "none"}, "notes_on_the_results": {"notes": ["The plasma frequency is 2.36 eV in the ab plane and 4.63 along c, with a root mean square of 3.30. On their own k-mesh, these sums have 0.36 states per eV and atom at the Fermi level.", "The resistivity times λ is 49.6 × 10⁻¹⁶ Ω m² in the ab plane and 14.7 along c, with a harmonic mean of 27.7.", "The remaining notes are on the crystal's structure and ground state.", "Only estimates put some other structures of this formula higher, so one may still be lower. They rest partly on a stored DFT result in VASP's r²SCAN+D3, shifted by a fit to the scale of our DFT code's r²SCAN, and partly on a structure that a learned potential relaxed, and DFT didn't."]}, "run_times": {"this_property": ["Our DFT code, r²SCAN single point with band energies, 7 runs (4 atoms, 8×8×8 k-mesh): from 10 s (bands at 70 k-points) to 17 s (bands at 320 k-points) on 4 vCPUs (AMD EPYC), summing to 95 s.", "Our DFT code, r²SCAN single point with band energies, 2 runs (4 atoms, 8×8×8 k-mesh): 10 s (bands at 975 k-points) and 17 s (bands at 2,520 k-points) on 16 vCPUs (AMD EPYC).", "BoltzTraP2, band interpolation and Boltzmann transport, 5 runs (4 atoms, 2 bands): from 4 s (70 irreducible k-points) to 71 s (2,520 irreducible k-points) on 4 vCPUs (AMD EPYC), summing to 99 s.", "Together these used 20 vCPU-minutes."]}}